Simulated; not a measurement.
{"material": "amorphous SiO₂/largely crystalline HfO₂ with an oxide layer of 75% P and 25% Ga", "family": "dipole layers between amorphous silica and largely crystalline hafnia", "design": {"dopant": "P", "codopant": "Ga", "share": 25}, "added_cations_1e14_per_cm2": {"Ga": 1.81, "P": 5.44}, "method": "Learned potentials made this structure. NEP89 quenched the two films, and PET-MAD relaxed them, and then, with every mass set to 25 u, melted the middle of the stack at 5000 K, held it at 3200 K for 4.5 ps, cooled it to 1400 K in 9 ps and then to 100 K, and relaxed it. r²SCAN at 500 eV (PAW, Γ point, dipole correction) then relaxed it for up to 12 steps, towards 0.12 eV/Å. Atoms tagged 0 stayed where the potentials put them, and those tagged 2 moved as one body. The undoped stacks' and crystalline oxides' values were calculated beforehand in the DFT code, with the same PAW files. A threshold shift is the vacuum step of a blank, which is the same stack with a layer of HfO₂, less this stack's. In trials with P alone, no chain of bonds joined the silica to the hafnia in 3 of 16 cells. The shift of such a cell is that of two separate faces with the oxide between them, and not of a bonded gate stack.", "check_against_measurements": "This method missed its check: for six elements, differences between mean shifts were 0.32 V off, where 0.25 was allowed and predicting no change gives 0.44. That supports a large change's direction, and not its size. The other quantities are unchecked. No measured shift was compared for Ga. No measured shift was compared for P.", "limits": "There is no silicon channel, gate metal or fixed charge, and the layer was put at the interface by hand. The potentials have no explicit long-range electrostatics. PET-MAD's energies favour large dipoles more than r²SCAN's do, so it probably exaggerates differences between layers. The slab's free faces can set its gap. The melt's height is fixed by an assumed volume for each oxide, which the added thickness mostly repeats.", "note": "This is one small glass. Its step scatters from glass to glass by 0.6 to 1.2 V, depending on the layer, so only the mean of many is a prediction. A state's shares are as the DFT code divides it among the atoms, and another division would give other shares.", "zero_of_the_shifts": "The blank only adds HfO₂ to HfO₂, which should shift nothing, yet its vacuum step lies 0.26 ± 0.05 V from that of the stack with no layer, for an unknown cause. So the zero of these shifts is unsure by about that much, and those from the blank were mostly more negative than the measured ones.", "threshold_shift_of_all_cells_V": {"mean": -0.287, "standard_error": 0.1, "cells": 124, "mean_from_the_stack_with_no_layer": -0.021}, "r2SCAN": {"vacuum_step_hafnia_less_silica_eV": -0.774, "slab_gap_eV": 3.652, "highest_filled_state_shares": {"O": 0.95, "Si": 0.0, "Hf": 0.05, "Ga": 0.0, "P": 0.0}, "lowest_empty_state_shares": {"O": 0.4, "Si": 0.0, "Hf": 0.59, "Ga": 0.01, "P": 0.0}, "threshold_shift_V": -0.726, "largest_force_left_eV_per_angstrom": 0.061, "dopants": {"Ga": {"effective_coordination_number": 3.94, "oxygen_bond_angstrom": 1.84, "share_of_its_oxygens_on_Si": 0.12, "share_of_its_oxygens_on_Hf": 0.38}, "P": {"effective_coordination_number": 3.9, "oxygen_bond_angstrom": 1.538, "share_of_its_oxygens_on_Si": 0.18, "share_of_its_oxygens_on_Hf": 0.45}}, "Si_O_Si_bridges": 45, "oxygens_on_one_Si": 6, "O_O_bonds": 0}, "structure_from_the_learned_potentials": {"cell_angstrom": [10.5, 10.5, 30.0], "elements": "O Si O O O O Si O O O Si O O O Si O O Si O Si O Si O O O Si O Si Si O Si Si O O O O Si O O O O O Si O O O O O Si Si Si Si O O O O O O O O Si O O Si Si Si O O Si O Si O O Hf O Hf Hf Hf Hf O Hf O Hf Hf O O Hf O Hf O Hf O Hf O O Hf O O O Hf O Hf O O O O O O O O O O Hf O O O O O O O O O O O Hf Hf Hf O Hf O O Hf O O O O Hf O Hf O Hf O O O Ga O O O O P P O O P O P P P O O O O O O O Ga O O O O", "tags": "01010000100110100100010101110100001000111101111011010101101111101001001111221122122112121211222211111221222112212122211112221221111212111222212111111111111111111111111111", "positions_angstrom": [[2.121, 7.28, 5.23], [6.537, 9.245, 9.798], [10.264, 1.556, 7.965], [4.174, 3.463, 13.532], [2.691, 8.242, 7.719], [8.355, 8.876, 6.784], [4.831, 10.38, 6.113], [0.05, 10.174, 6.004], [6.483, 10.388, 12.369], [6.27, 8.581, 8.352], [0.687, 0.964, 6.741], [5.25, 8.918, 10.783], [1.554, 2.767, 9.841], [10.127, 7.461, 5.601], [1.188, 8.163, 11.264], [0.096, 8.623, 8.017], [5.405, 4.219, 6.379], [5.069, 5.569, 10.175], [1.073, 3.748, 7.569], [0.381, 2.865, 8.724], [3.674, 9.359, 5.535], [9.196, 3.193, 11.087], [3.021, 3.514, 5.706], [7.844, 8.63, 10.513], [0.8, 4.905, 5.246], [4.039, 4.809, 14.466], [6.401, 4.627, 12.906], [5.273, 3.585, 12.324], [0.868, 6.426, 5.813], [4.769, 4.13, 10.875], [1.425, 3.586, 5.994], [3.498, 0.993, 8.336], [4.831, 1.484, 5.639], [4.603, 10.494, 7.706], [6.683, 0.389, 9.865], [6.742, 6.724, 6.622], [9.913, 8.779, 6.554], [4.023, 2.496, 7.938], [3.375, 0.667, 9.897], [2.152, 4.568, 11.799], [8.716, 9.426, 12.924], [8.488, 4.558, 11.492], [6.857, 8.356, 6.866], [3.793, 6.414, 10.693], [1.945, 7.24, 12.353], [9.588, 3.418, 9.525], [6.465, 6.126, 10.751], [1.055, 6.288, 7.432], [2.927, 6.003, 12.01], [7.356, 5.577, 11.982], [1.317, 7.613, 8.322], [8.634, 8.237, 11.879], [0.813, 2.128, 5.591], [10.131, 7.943, 11.41], [2.126, 0.716, 7.484], [1.657, 9.722, 11.304], [2.34, 1.787, 12.042], [6.137, 9.443, 5.87], [8.306, 1.851, 11.337], [1.52, 7.422, 9.869], [2.798, 0.38, 11.378], [0.043, 3.03, 11.967], [3.894, 5.929, 13.312], [5.452, 5.758, 6.993], [6.878, 1.106, 11.323], [3.242, 7.932, 6.201], [4.287, 6.706, 6.386], [5.811, 2.16, 11.875], [4.372, 2.923, 6.395], [5.309, 5.519, 8.599], [1.572, 3.091, 11.442], [8.049, 6.887, 12.594], [4.157, 9.847, 21.129], [6.486, 4.015, 16.858], [2.572, 3.384, 22.749], [4.322, 4.798, 23.235], [2.349, 3.293, 20.639], [0.762, 0.643, 18.444], [4.322, 10.045, 23.249], [6.076, 5.91, 22.955], [6.192, 3.249, 20.276], [9.57, 3.38, 22.753], [0.822, 4.795, 23.235], [2.457, 8.697, 20.67], [0.774, 2.211, 19.862], [2.571, 0.658, 22.953], [9.64, 8.689, 20.694], [4.32, 8.671, 24.72], [7.995, 5.946, 19.205], [7.818, 3.422, 24.708], [4.208, 5.55, 19.197], [8.74, 7.801, 15.414], [9.572, 2.129, 24.337], [2.571, 8.632, 22.765], [4.318, 3.426, 24.706], [0.823, 10.044, 23.249], [9.669, 10.109, 19.135], [6.02, 6.504, 18.809], [8.167, 2.033, 20.394], [9.544, 3.482, 20.606], [3.738, 7.584, 19.479], [7.824, 4.796, 23.238], [0.821, 6.23, 24.766], [7.994, 9.826, 21.11], [4.322, 0.987, 24.765], [6.069, 3.386, 22.751], [6.069, 8.633, 22.765], [0.765, 4.498, 21.202], [7.79, 4.56, 21.043], [0.822, 0.986, 24.767], [0.824, 3.424, 24.706], [6.032, 1.537, 19.25], [2.572, 7.377, 24.344], [4.478, 4.628, 20.945], [7.827, 6.23, 24.769], [9.572, 0.653, 22.958], [6.074, 0.658, 22.955], [9.802, 4.917, 19.091], [7.75, 2.588, 16.191], [8.928, 0.611, 15.175], [0.814, 9.756, 21.234], [9.573, 5.908, 22.951], [9.57, 8.629, 22.764], [4.322, 6.231, 24.764], [7.675, 0.301, 19.417], [7.82, 10.043, 23.251], [6.072, 2.134, 24.336], [8.536, 7.092, 20.608], [4.349, 0.382, 19.501], [6.015, 9.507, 19.138], [3.906, 2.11, 20.387], [2.573, 2.134, 24.334], [2.343, 4.752, 19.188], [2.57, 5.91, 22.95], [2.421, 1.316, 17.263], [2.385, 10.211, 19.305], [5.172, 8.195, 17.987], [7.822, 0.984, 24.77], [9.573, 7.376, 24.344], [0.822, 8.671, 24.72], [6.074, 7.379, 24.346], [0.878, 7.452, 20.006], [7.817, 8.67, 24.722], [7.67, 5.694, 16.498], [9.222, 9.404, 14.603], [2.292, 7.754, 15.557], [5.198, 4.761, 15.552], [3.977, 10.334, 12.362], [9.886, 1.673, 17.244], [8.58, 1.311, 16.491], [5.248, 9.415, 12.297], [3.745, 6.575, 17.167], [0.973, 9.46, 17.008], [2.446, 6.394, 16.377], [8.527, 7.487, 17.896], [1.567, 9.18, 15.661], [7.866, 7.246, 16.523], [3.521, 0.622, 16.443], [0.592, 9.222, 14.52], [7.36, 3.998, 18.72], [6.481, 7.929, 16.479], [4.163, 10.012, 17.39], [5.294, 8.372, 13.308], [2.74, 10.19, 15.345], [1.203, 6.23, 17.209], [0.856, 5.881, 19.074], [7.745, 0.368, 17.346], [5.012, 3.946, 18.327], [2.637, 5.219, 15.383], [4.524, 1.496, 15.834]]}, "structure_after_r2SCAN": {"cell_angstrom": [10.5, 10.5, 30.0], "elements": "O Si O O O O Si O O O Si O O O Si O O Si O Si O Si O O O Si O Si Si O Si Si O O O O Si O O O O O Si O O O O O Si Si Si Si O O O O O O O O Si O O Si Si Si O O Si O Si O O Hf O Hf Hf Hf Hf O Hf O Hf Hf O O Hf O Hf O Hf O Hf O O Hf O O O Hf O Hf O O O O O O O O O O Hf O O O O O O O O O O O Hf Hf Hf O Hf O O Hf O O O O Hf O Hf O Hf O O O Ga O O O O P P O O P O P P P O O O O O O O Ga O O O O", "tags": "01010000100110100100010101110100001000111101111011010101101111101001001111221122122112121211222211111221222112212122211112221221111212111222212111111111111111111111111111", "positions_angstrom": [[2.121, 7.28, 5.23], [6.577, 9.174, 9.826], [10.264, 1.556, 7.965], [4.225, 3.383, 13.556], [2.691, 8.242, 7.719], [8.355, 8.876, 6.784], [4.831, 10.38, 6.113], [0.05, 10.174, 6.004], [6.514, 10.309, 12.401], [6.27, 8.581, 8.352], [0.687, 0.964, 6.741], [5.298, 8.831, 10.812], [1.56, 2.758, 9.836], [10.127, 7.461, 5.601], [1.211, 8.091, 11.289], [0.096, 8.623, 8.017], [5.405, 4.219, 6.379], [5.088, 5.5, 10.179], [1.073, 3.748, 7.569], [0.381, 2.865, 8.724], [3.674, 9.359, 5.535], [9.217, 3.146, 11.11], [3.021, 3.514, 5.706], [7.888, 8.552, 10.541], [0.8, 4.905, 5.246], [4.171, 4.732, 14.495], [6.44, 4.515, 12.886], [5.289, 3.493, 12.319], [0.868, 6.426, 5.813], [4.799, 4.051, 10.866], [1.425, 3.586, 5.994], [3.498, 0.993, 8.336], [4.831, 1.484, 5.639], [4.603, 10.494, 7.706], [6.726, 0.313, 9.897], [6.742, 6.724, 6.622], [9.913, 8.779, 6.554], [4.023, 2.496, 7.938], [3.373, 0.628, 9.888], [2.185, 4.502, 11.836], [8.771, 9.33, 12.987], [8.561, 4.532, 11.529], [6.857, 8.356, 6.866], [3.815, 6.336, 10.712], [2.001, 7.178, 12.363], [9.587, 3.387, 9.543], [6.497, 6.031, 10.749], [1.055, 6.288, 7.432], [2.976, 5.931, 12.049], [7.38, 5.504, 11.993], [1.317, 7.613, 8.322], [8.663, 8.155, 11.924], [0.813, 2.128, 5.591], [10.161, 7.824, 11.469], [2.126, 0.716, 7.484], [1.666, 9.658, 11.317], [2.36, 1.726, 12.032], [6.137, 9.443, 5.87], [8.3, 1.825, 11.372], [1.521, 7.397, 9.866], [2.809, 0.316, 11.37], [0.069, 2.954, 11.971], [3.971, 5.842, 13.328], [5.452, 5.758, 6.993], [6.894, 1.034, 11.355], [3.242, 7.932, 6.201], [4.287, 6.706, 6.386], [5.782, 2.056, 11.864], [4.372, 2.923, 6.395], [5.309, 5.519, 8.599], [1.596, 3.037, 11.448], [8.024, 6.826, 12.631], [4.349, 9.733, 21.189], [6.648, 3.914, 16.895], [2.798, 3.218, 22.824], [4.549, 4.632, 23.31], [2.567, 3.185, 20.701], [0.957, 0.515, 18.506], [4.548, 9.88, 23.324], [6.303, 5.744, 23.03], [6.411, 3.122, 20.354], [9.797, 3.215, 22.828], [1.048, 4.63, 23.31], [2.674, 8.56, 20.735], [0.997, 2.092, 19.917], [2.798, 0.492, 23.028], [9.864, 8.546, 20.769], [4.547, 8.506, 24.796], [8.202, 5.802, 19.289], [8.044, 3.257, 24.783], [4.433, 5.446, 19.27], [8.983, 7.665, 15.474], [9.799, 1.964, 24.412], [2.798, 8.466, 22.84], [4.545, 3.26, 24.781], [1.049, 9.878, 23.324], [9.881, 9.979, 19.211], [6.242, 6.39, 18.838], [8.384, 1.9, 20.457], [9.775, 3.327, 20.683], [3.971, 7.462, 19.548], [8.05, 4.63, 23.314], [1.048, 6.064, 24.841], [8.216, 9.673, 21.182], [4.549, 0.821, 24.841], [6.296, 3.22, 22.826], [6.296, 8.468, 22.841], [0.98, 4.355, 21.28], [8.019, 4.412, 21.105], [1.049, 0.82, 24.842], [1.051, 3.259, 24.781], [6.235, 1.411, 19.357], [2.799, 7.211, 24.42], [4.71, 4.495, 21.001], [8.054, 6.064, 24.844], [9.798, 0.487, 23.033], [6.3, 0.493, 23.03], [10.013, 4.769, 19.158], [7.921, 2.46, 16.293], [9.049, 0.484, 15.236], [1.037, 9.61, 21.308], [9.8, 5.742, 23.026], [9.797, 8.464, 22.839], [4.548, 6.066, 24.84], [7.877, 0.166, 19.509], [8.047, 9.878, 23.326], [6.299, 1.968, 24.411], [8.766, 6.946, 20.682], [4.531, 0.265, 19.558], [6.2, 9.393, 19.214], [4.097, 1.986, 20.438], [2.799, 1.969, 24.41], [2.56, 4.669, 19.277], [2.797, 5.745, 23.025], [2.632, 1.188, 17.333], [2.576, 10.056, 19.354], [5.394, 8.091, 18.038], [8.049, 0.819, 24.846], [9.8, 7.211, 24.42], [1.049, 8.506, 24.796], [6.3, 7.213, 24.421], [1.095, 7.31, 20.074], [8.044, 8.504, 24.797], [7.847, 5.577, 16.523], [9.372, 9.289, 14.643], [2.405, 7.649, 15.577], [5.367, 4.656, 15.542], [4.003, 10.278, 12.335], [10.075, 1.521, 17.29], [8.749, 1.176, 16.566], [5.264, 9.35, 12.318], [3.928, 6.533, 17.196], [1.133, 9.355, 17.043], [2.622, 6.323, 16.431], [8.798, 7.3, 17.955], [1.722, 9.094, 15.691], [8.106, 7.116, 16.59], [3.72, 0.503, 16.49], [0.752, 9.179, 14.543], [7.522, 3.889, 18.773], [6.751, 7.854, 16.572], [4.374, 9.9, 17.432], [5.273, 8.326, 13.347], [2.92, 10.078, 15.398], [1.396, 6.134, 17.28], [1.049, 5.754, 19.12], [7.93, 0.239, 17.441], [5.174, 3.855, 18.333], [2.803, 5.139, 15.447], [4.706, 1.376, 15.856]]}, "run_times": ["melt and quench of 2 cells with the learned potential PET-MAD, 64 runs (170 atoms): 2,056 to 5,456 s each on 4 vCPUs (AMD EPYC, Intel Xeon).", "r²SCAN relaxation, 127 runs (170 atoms): 117 to 1,226 s each on 16 vCPUs (AMD EPYC, Intel Xeon).", "HSE06 single point, 4 runs (170 atoms): 515 to 1,251 s each on 16 vCPUs (AMD EPYC, Intel Xeon)."]}